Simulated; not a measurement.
{"material": "amorphous Y₀.₉B₀.₁O₁.₅ on 4H-SiC", "family": "amorphous insulators on GaN and silicon carbide", "design": {"channel": "4H-SiC", "host": "Y", "guest": "B", "share": 0.1, "nitrogen": 0}, "what": "one periodic stack of amorphous Y₀.₉B₀.₁O₁.₅ and 4H-SiC(0001), with two interfaces", "formula": "Y34B4C120H24O69Si120", "method": "Quenched from the melt with the learned potential PET-MAD, and partly relaxed in r²SCAN with the channel's inner planes held. The barriers use this stack's line-up, HSE06 edges for the channel, and dielectric-dependent PBE0 edges for the vibrating glass. The channel is two mirrored halves, whose backs are capped with hydrogen and face each other across a gap.", "check_against_measurements": {"summary": "Barriers for holes were compared with 18 photoemission values from three groups, mostly of simple oxides on GaN. A change of insulator within one group's values was 0.63 eV off, against 1.03 eV for predicting no change, but among the metal oxides alone it was hardly better than predicting no change. Barriers for electrons failed the same check (1.6 eV off, no better than no change), and oxynitrides, the interface's own dipole and the other properties are unchecked.", "properties": {"barrier for holes": {"bar": "missed, with an error in a change of 0.63 eV, where 0.5 was allowed and predicting no change gives 1.03", "least_change_taken_as_resolved": "0.65 eV"}}, "failed": {"barrier for electrons": "an error in a change of 1.63 eV, against a bar of 0.50 and 1.60 for predicting no change"}}, "known_limit": "Against 12 measured cases on GaN and SiC, ten of this method's conduction edges were within about 0.8 eV, as often high as low. MgO's was about 3 eV too low, and that of an oxide of Al and Ti 1.5 eV too high. So a change in the barrier for electrons between insulators was no better than predicting none.", "caveats": ["By our own rule, a cell is partly crystallised if its cations' strongest Bragg peak is over half a perfect crystal's. Glassy ones have 0.15 to 0.4 of it, and some lie between.", "The hybrid's gaps of these glasses can miss those of real films by about 2 eV either way. Silica's is 9.9 eV against a measured 8.9 (Afanas'ev and Stesmans, 2000), and MgO's barriers on GaN are 2.3 eV for holes and 0.1 for electrons, against a measured 1.2 and 2.8 (Supardan and colleagues, 2019)."], "quench_ps": 13.8, "partly_crystallised": false, "strongest_bragg_peak_of_the_cations": 0.423, "barriers_ev": {"electrons": 0.704, "holes": 2.107}, "r2scan_gap_at_one_k_point_ev": 1.083, "largest_force_left_ev_angstrom": 0.052, "structure_from_learned_potential": {"lattice_angstrom": [[9.228, 5.328, 0.0], [-9.228, 5.328, 0.0], [0.0, 0.0, 45.347]], "sites_fractional": [["Si", 0.0051, 0.5053, 0.6061], ["Si", 0.1737, 0.8381, 0.6054], ["Si", 0.9998, 0.0024, 0.605], ["Si", 0.1692, 0.339, 0.6054], ["Si", 0.3372, 0.6696, 0.6046], ["Si", 0.3326, 0.1695, 0.6034], ["Si", 0.5014, 0.5004, 0.6045], ["Si", 0.6676, 0.8371, 0.6051], ["Si", 0.5026, 0.0046, 0.6007], ["Si", 0.6699, 0.3375, 0.6041], ["Si", 0.8392, 0.6713, 0.6057], ["Si", 0.8344, 0.1734, 0.6055], ["C", 0.1704, 0.6701, 0.5909], ["C", 0.3351, 0.0038, 0.5896], ["C", 0.1657, 0.1696, 0.5904], ["C", 0.3362, 0.5029, 0.5904], ["C", 0.5024, 0.8359, 0.5899], ["C", 0.5019, 0.3349, 0.59], ["C", 0.6699, 0.6702, 0.5913], ["C", 0.8335, 0.004, 0.5912], ["C", 0.6695, 0.1713, 0.5897], ["C", 0.8374, 0.5042, 0.591], ["C", 0.0046, 0.8373, 0.5911], ["C", 0.0019, 0.3375, 0.5911], ["Si", 0.1668, 0.6668, 0.5493], ["Si", 0.3334, 0.0003, 0.5484], ["Si", 0.166, 0.1672, 0.5491], ["Si", 0.3335, 0.5003, 0.5491], ["Si", 0.5004, 0.8335, 0.5485], ["Si", 0.5003, 0.3338, 0.5488], ["Si", 0.6674, 0.6673, 0.5495], ["Si", 0.8334, 0.0008, 0.5494], ["Si", 0.6672, 0.1674, 0.5485], ["Si", 0.8343, 0.501, 0.5494], ["Si", 0.0007, 0.8338, 0.5494], ["Si", 0.0003, 0.3341, 0.5495], ["C", 0.1667, 0.5, 0.535], ["C", 0.3333, 0.8333, 0.535], ["C", 0.1667, 1.0, 0.535], ["C", 0.3333, 0.3333, 0.535], ["C", 0.5, 0.6667, 0.535], ["C", 0.5, 0.1667, 0.535], ["C", 0.6667, 0.5, 0.535], ["C", 0.8333, 0.8333, 0.535], ["C", 0.6667, 1.0, 0.535], ["C", 0.8333, 0.3333, 0.535], ["C", 0.0, 0.6667, 0.535], ["C", 0.0, 0.1667, 0.535], ["Si", 0.1667, 0.5, 0.4933], ["Si", 0.3333, 0.8333, 0.4933], ["Si", 0.1667, 1.0, 0.4933], ["Si", 0.3333, 0.3333, 0.4933], ["Si", 0.5, 0.6667, 0.4933], ["Si", 0.5, 0.1667, 0.4933], ["Si", 0.6667, 0.5, 0.4933], ["Si", 0.8333, 0.8333, 0.4933], ["Si", 0.6667, 1.0, 0.4933], ["Si", 0.8333, 0.3333, 0.4933], ["Si", 0.0, 0.6667, 0.4933], ["Si", 0.0, 0.1667, 0.4933], ["C", 0.1667, 0.6667, 0.4794], ["C", 0.3333, 0.0, 0.4794], ["C", 0.1667, 0.1667, 0.4794], ["C", 0.3333, 0.5, 0.4794], ["C", 0.5, 0.8333, 0.4794], ["C", 0.5, 0.3333, 0.4794], ["C", 0.6667, 0.6667, 0.4794], ["C", 0.8333, 0.0, 0.4794], ["C", 0.6667, 0.1667, 0.4794], ["C", 0.8333, 0.5, 0.4794], ["C", 0.0, 0.8333, 0.4794], ["C", 0.0, 0.3333, 0.4794], ["Si", 0.1667, 0.6667, 0.4377], ["Si", 0.3333, 0.0, 0.4377], ["Si", 0.1667, 0.1667, 0.4377], ["Si", 0.3333, 0.5, 0.4377], ["Si", 0.5, 0.8333, 0.4377], ["Si", 0.5, 0.3333, 0.4377], ["Si", 0.6667, 0.6667, 0.4377], ["Si", 0.8333, 0.0, 0.4377], ["Si", 0.6667, 0.1667, 0.4377], ["Si", 0.8333, 0.5, 0.4377], ["Si", 0.0, 0.8333, 0.4377], ["Si", 0.0, 0.3333, 0.4377], ["C", 1.0, 0.5, 0.424], ["C", 0.1667, 0.8333, 0.424], ["C", 0.0, 0.0, 0.424], ["C", 0.1667, 0.3333, 0.424], ["C", 0.3333, 0.6667, 0.424], ["C", 0.3333, 0.1667, 0.424], ["C", 0.5, 0.5, 0.424], ["C", 0.6667, 0.8333, 0.424], ["C", 0.5, 1.0, 0.424], ["C", 0.6667, 0.3333, 0.424], ["C", 0.8333, 0.6667, 0.424], ["C", 0.8333, 0.1667, 0.424], ["Si", 1.0, 0.5, 0.3822], ["Si", 0.1667, 0.8333, 0.3822], ["Si", 0.0, 0.0, 0.3822], ["Si", 0.1667, 0.3333, 0.3822], ["Si", 0.3333, 0.6667, 0.3822], ["Si", 0.3333, 0.1667, 0.3822], ["Si", 0.5, 0.5, 0.3822], ["Si", 0.6667, 0.8333, 0.3822], ["Si", 0.5, 1.0, 0.3822], ["Si", 0.6667, 0.3333, 0.3822], ["Si", 0.8333, 0.6667, 0.3822], ["Si", 0.8333, 0.1667, 0.3822], ["C", 0.1667, 0.6667, 0.3683], ["C", 0.3333, 0.0, 0.3683], ["C", 0.1667, 0.1667, 0.3683], ["C", 0.3333, 0.5, 0.3683], ["C", 0.5, 0.8333, 0.3683], ["C", 0.5, 0.3333, 0.3683], ["C", 0.6667, 0.6667, 0.3683], ["C", 0.8333, 0.0, 0.3683], ["C", 0.6667, 0.1667, 0.3683], ["C", 0.8333, 0.5, 0.3683], ["C", 0.0, 0.8333, 0.3683], ["C", 0.0, 0.3333, 0.3683], ["H", 0.1667, 0.6667, 0.3447], ["H", 0.3333, 0.0, 0.3447], ["H", 0.1667, 0.1667, 0.3447], ["H", 0.3333, 0.5, 0.3447], ["H", 0.5, 0.8333, 0.3447], ["H", 0.5, 0.3333, 0.3447], ["H", 0.6667, 0.6667, 0.3447], ["H", 0.8333, 0.0, 0.3447], ["H", 0.6667, 0.1667, 0.3447], ["H", 0.8333, 0.5, 0.3447], ["H", 0.0, 0.8333, 0.3447], ["H", 0.0, 0.3333, 0.3447], ["Si", 0.9929, 0.5011, 0.0008], ["Si", 0.1627, 0.8327, 0.9988], ["Si", 0.0014, 0.0049, 0.9996], ["Si", 0.1702, 0.3377, 0.9983], ["Si", 0.3352, 0.6689, 0.9985], ["Si", 0.3332, 0.1686, 0.9981], ["Si", 0.5028, 0.5039, 0.9996], ["Si", 0.6663, 0.8345, 1.0], ["Si", 0.5045, 0.005, 0.999], ["Si", 0.6678, 0.3363, 0.0033], ["Si", 0.8322, 0.6651, 0.0008], ["Si", 0.8361, 0.1727, 0.9982], ["C", 0.1652, 0.6667, 0.0125], ["C", 0.3325, 0.0008, 0.0122], ["C", 0.1689, 0.1703, 0.0131], ["C", 0.3355, 0.5032, 0.0131], ["C", 0.4999, 0.8356, 0.0135], ["C", 0.4983, 0.3339, 0.0137], ["C", 0.6682, 0.6689, 0.014], ["C", 0.8335, 0.0039, 0.0131], ["C", 0.6693, 0.1694, 0.0139], ["C", 0.8325, 0.5024, 0.0163], ["C", 0.9985, 0.8348, 0.0132], ["C", 0.002, 0.3376, 0.0129], ["Si", 0.1667, 0.6667, 0.055], ["Si", 0.333, 0.0002, 0.0547], ["Si", 0.1674, 0.1675, 0.055], ["Si", 0.3336, 0.5006, 0.055], ["Si", 0.4998, 0.8336, 0.0551], ["Si", 0.4988, 0.3331, 0.0555], ["Si", 0.6669, 0.6671, 0.0555], ["Si", 0.8333, 0.001, 0.055], ["Si", 0.6673, 0.1665, 0.0555], ["Si", 0.8336, 0.5006, 0.0568], ["Si", 0.9998, 0.8337, 0.0552], ["Si", 0.0004, 0.3339, 0.055], ["C", 0.1667, 0.5, 0.0693], ["C", 0.3333, 0.8333, 0.0693], ["C", 0.1667, 1.0, 0.0693], ["C", 0.3333, 0.3333, 0.0693], ["C", 0.5, 0.6667, 0.0693], ["C", 0.5, 0.1667, 0.0693], ["C", 0.6667, 0.5, 0.0693], ["C", 0.8333, 0.8333, 0.0693], ["C", 0.6667, 1.0, 0.0693], ["C", 0.8333, 0.3333, 0.0693], ["C", 0.0, 0.6667, 0.0693], ["C", 0.0, 0.1667, 0.0693], ["Si", 0.1667, 0.5, 0.111], ["Si", 0.3333, 0.8333, 0.111], ["Si", 0.1667, 1.0, 0.111], ["Si", 0.3333, 0.3333, 0.111], ["Si", 0.5, 0.6667, 0.111], ["Si", 0.5, 0.1667, 0.111], ["Si", 0.6667, 0.5, 0.111], ["Si", 0.8333, 0.8333, 0.111], ["Si", 0.6667, 1.0, 0.111], ["Si", 0.8333, 0.3333, 0.111], ["Si", 0.0, 0.6667, 0.111], ["Si", 0.0, 0.1667, 0.111], ["C", 0.1667, 0.6667, 0.125], ["C", 0.3333, 0.0, 0.125], ["C", 0.1667, 0.1667, 0.125], ["C", 0.3333, 0.5, 0.125], ["C", 0.5, 0.8333, 0.125], ["C", 0.5, 0.3333, 0.125], ["C", 0.6667, 0.6667, 0.125], ["C", 0.8333, 0.0, 0.125], ["C", 0.6667, 0.1667, 0.125], ["C", 0.8333, 0.5, 0.125], ["C", 0.0, 0.8333, 0.125], ["C", 0.0, 0.3333, 0.125], ["Si", 0.1667, 0.6667, 0.1666], ["Si", 0.3333, 0.0, 0.1666], ["Si", 0.1667, 0.1667, 0.1666], ["Si", 0.3333, 0.5, 0.1666], ["Si", 0.5, 0.8333, 0.1666], ["Si", 0.5, 0.3333, 0.1666], ["Si", 0.6667, 0.6667, 0.1666], ["Si", 0.8333, 0.0, 0.1666], ["Si", 0.6667, 0.1667, 0.1666], ["Si", 0.8333, 0.5, 0.1666], ["Si", 0.0, 0.8333, 0.1666], ["Si", 0.0, 0.3333, 0.1666], ["C", 1.0, 0.5, 0.1803], ["C", 0.1667, 0.8333, 0.1803], ["C", 0.0, 0.0, 0.1803], ["C", 0.1667, 0.3333, 0.1803], ["C", 0.3333, 0.6667, 0.1803], ["C", 0.3333, 0.1667, 0.1803], ["C", 0.5, 0.5, 0.1803], ["C", 0.6667, 0.8333, 0.1803], ["C", 0.5, 1.0, 0.1803], ["C", 0.6667, 0.3333, 0.1803], ["C", 0.8333, 0.6667, 0.1803], ["C", 0.8333, 0.1667, 0.1803], ["Si", 1.0, 0.5, 0.2221], ["Si", 0.1667, 0.8333, 0.2221], ["Si", 0.0, 0.0, 0.2221], ["Si", 0.1667, 0.3333, 0.2221], ["Si", 0.3333, 0.6667, 0.2221], ["Si", 0.3333, 0.1667, 0.2221], ["Si", 0.5, 0.5, 0.2221], ["Si", 0.6667, 0.8333, 0.2221], ["Si", 0.5, 1.0, 0.2221], ["Si", 0.6667, 0.3333, 0.2221], ["Si", 0.8333, 0.6667, 0.2221], ["Si", 0.8333, 0.1667, 0.2221], ["C", 0.1667, 0.6667, 0.236], ["C", 0.3333, 0.0, 0.236], ["C", 0.1667, 0.1667, 0.236], ["C", 0.3333, 0.5, 0.236], ["C", 0.5, 0.8333, 0.236], ["C", 0.5, 0.3333, 0.236], ["C", 0.6667, 0.6667, 0.236], ["C", 0.8333, 0.0, 0.236], ["C", 0.6667, 0.1667, 0.236], ["C", 0.8333, 0.5, 0.236], ["C", 0.0, 0.8333, 0.236], ["C", 0.0, 0.3333, 0.236], ["H", 0.1667, 0.6667, 0.2596], ["H", 0.3333, 0.0, 0.2596], ["H", 0.1667, 0.1667, 0.2596], ["H", 0.3333, 0.5, 0.2596], ["H", 0.5, 0.8333, 0.2596], ["H", 0.5, 0.3333, 0.2596], ["H", 0.6667, 0.6667, 0.2596], ["H", 0.8333, 0.0, 0.2596], ["H", 0.6667, 0.1667, 0.2596], ["H", 0.8333, 0.5, 0.2596], ["H", 0.0, 0.8333, 0.2596], ["H", 0.0, 0.3333, 0.2596], ["O", 0.4316, 0.4699, 0.7865], ["O", 0.9814, 0.3115, 0.7878], ["Y", 0.2723, 0.5291, 0.6784], ["O", 0.0878, 0.587, 0.9056], ["Y", 0.1069, 0.0382, 0.7454], ["O", 0.0049, 0.1886, 0.9114], ["Y", 0.9932, 0.7222, 0.9238], ["O", 0.204, 0.2622, 0.7559], ["O", 0.4993, 0.1627, 0.8241], ["O", 0.6613, 0.0806, 0.8099], ["O", 0.2405, 0.2474, 0.8234], ["Y", 0.5617, 0.1134, 0.7286], ["O", 0.6879, 0.4734, 0.6918], ["O", 0.8844, 0.6743, 0.8757], ["Y", 0.2438, 0.667, 0.8689], ["Y", 0.8388, 0.0263, 0.8008], ["O", 0.8489, 0.6788, 0.6416], ["Y", 0.3947, 0.4053, 0.8631], ["O", 0.5043, 0.492, 0.6401], ["Y", 0.1598, 0.1663, 0.671], ["O", 0.6634, 0.6235, 0.7476], ["O", 0.404, 0.764, 0.9018], ["Y", 0.7809, 0.5094, 0.7382], ["O", 0.1955, 0.4901, 0.7283], ["O", 0.7074, 0.4402, 0.7866], ["O", 0.3243, 0.1672, 0.6388], ["Y", 0.6612, 0.6532, 0.6711], ["O", 0.9764, 0.6053, 0.7062], ["O", 0.1728, 0.3426, 0.9624], ["Y", 0.8274, 0.9962, 0.9347], ["O", 0.7509, 0.2966, 0.8386], ["B", 0.1382, 0.165, 0.8448], ["Y", 0.409, 0.2449, 0.7883], ["Y", 0.8666, 0.883, 0.8685], ["O", 0.8957, 0.0283, 0.7539], ["O", 0.4315, 0.463, 0.9081], ["Y", 0.9962, 0.2772, 0.7382], ["O", 0.4921, 0.277, 0.7427], ["Y", 0.72, 0.4313, 0.8718], ["Y", 0.8973, 0.4492, 0.8024], ["O", 0.494, 0.6467, 0.7023], ["Y", 0.0338, 0.377, 0.9335], ["O", 0.2424, 0.6559, 0.7889], ["O", 0.6076, 0.5069, 0.8442], ["B", 0.809, 0.4861, 0.9544], ["O", 0.1507, 0.8215, 0.9626], ["O", 0.3261, 0.8588, 0.837], ["Y", 0.847, 0.3988, 0.675], ["Y", 0.0355, 0.7904, 0.6765], ["Y", 0.6781, 0.8274, 0.7333], ["O", 0.9938, 0.1013, 0.8409], ["O", 0.218, 0.0099, 0.7825], ["Y", 0.817, 0.0198, 0.6721], ["O", 0.5148, 0.5107, 0.9638], ["O", 0.1761, 0.3485, 0.641], ["O", 0.8, 0.3023, 0.7252], ["Y", 0.5128, 0.6743, 0.929], ["O", 0.9929, 0.6478, 0.7699], ["O", 0.5051, 0.2632, 0.8871], ["Y", 0.1912, 0.6866, 0.7379], ["O", 0.6264, 0.8241, 0.7819], ["O", 0.992, 0.0023, 0.641], ["O", 0.005, 0.011, 0.9639], ["O", 0.6855, 0.3606, 0.9671], ["Y", 0.1394, 0.8051, 0.8041], ["O", 0.8467, 0.1849, 0.9621], ["Y", 0.3452, 0.8633, 0.9366], ["O", 0.8221, 0.1807, 0.6411], ["O", 0.5152, 0.0153, 0.9634], ["O", 0.8273, 0.8365, 0.696], ["Y", 0.4952, 0.2979, 0.6709], ["B", 0.6366, 0.1794, 0.8247], ["O", 0.6602, 0.8392, 0.6413], ["O", 0.8162, 0.828, 0.8211], ["O", 0.6646, 0.8283, 0.964], ["Y", 0.5177, 0.3471, 0.9343], ["O", 0.9736, 0.9099, 0.9116], ["Y", 0.4384, 0.8925, 0.668], ["O", 0.1941, 0.8497, 0.6408], ["Y", 0.4173, 0.4512, 0.735], ["O", 0.6739, 0.3352, 0.6398], ["O", 0.7831, 0.479, 0.923], ["O", 0.3417, 0.6766, 0.9623], ["Y", 0.6593, 0.6243, 0.7988], ["O", 0.8304, 0.632, 0.9645], ["O", 0.4823, 0.1016, 0.6859], ["O", 0.6972, 0.8384, 0.9002], ["Y", 0.3355, 0.0448, 0.8644], ["O", 0.0102, 0.5104, 0.642], ["O", 0.2506, 0.9523, 0.9062], ["Y", 0.4584, 0.8622, 0.7958], ["O", 0.0777, 0.8612, 0.8488], ["O", 0.0057, 0.6149, 0.8388], ["B", 0.9905, 0.7175, 0.8551], ["O", 0.2682, 0.7401, 0.693], ["O", 0.339, 0.3533, 0.6916], ["Y", 0.2211, 0.4362, 0.7993], ["O", 0.1455, 0.9932, 0.7013], ["O", 0.4098, 0.9097, 0.753], ["O", 0.9508, 0.493, 0.9639], ["O", 0.279, 0.512, 0.8456], ["O", 0.3385, 0.1776, 0.9613], ["O", 0.3526, 0.6797, 0.6401], ["Y", 0.1571, 0.1095, 0.9248], ["O", 0.2051, 0.1597, 0.8711], ["O", 0.0001, 0.2044, 0.6939], ["O", 0.6352, 0.9701, 0.7018]]}, "structure_after_r2scan": {"lattice_angstrom": [[9.228, 5.328, 0.0], [-9.228, 5.328, 0.0], [0.0, 0.0, 45.347]], "sites_fractional": [["Si", 0.0028, 0.5028, 0.6064], ["Si", 0.1774, 0.8357, 0.6044], ["Si", 0.9976, 0.9988, 0.6048], ["Si", 0.167, 0.3325, 0.6061], ["Si", 0.333, 0.6623, 0.6047], ["Si", 0.3329, 0.1679, 0.6026], ["Si", 0.5009, 0.4983, 0.6054], ["Si", 0.6681, 0.8333, 0.6058], ["Si", 0.5023, 0.0032, 0.5951], ["Si", 0.6693, 0.3365, 0.6038], ["Si", 0.8401, 0.6691, 0.6061], ["Si", 0.8351, 0.1694, 0.6067], ["C", 0.1689, 0.6658, 0.5907], ["C", 0.3358, 0.0028, 0.5886], ["C", 0.1647, 0.1661, 0.5905], ["C", 0.3346, 0.4982, 0.5909], ["C", 0.5008, 0.8333, 0.5911], ["C", 0.5017, 0.3339, 0.5901], ["C", 0.6697, 0.6677, 0.592], ["C", 0.8317, 0.001, 0.5914], ["C", 0.6706, 0.1694, 0.5903], ["C", 0.8367, 0.5022, 0.591], ["C", 0.006, 0.8352, 0.5915], ["C", 0.0008, 0.3347, 0.5921], ["Si", 0.1658, 0.6652, 0.5492], ["Si", 0.3328, 0.0003, 0.5473], ["Si", 0.1658, 0.167, 0.5491], ["Si", 0.3327, 0.4988, 0.5494], ["Si", 0.5, 0.8325, 0.5481], ["Si", 0.5004, 0.3344, 0.5488], ["Si", 0.6678, 0.6669, 0.5497], ["Si", 0.8334, 0.0004, 0.5495], ["Si", 0.6682, 0.1679, 0.5479], ["Si", 0.8342, 0.5011, 0.5494], ["Si", 0.0008, 0.8331, 0.5495], ["Si", 0.0004, 0.3335, 0.5499], ["C", 0.1667, 0.5, 0.535], ["C", 0.3333, 0.8333, 0.535], ["C", 0.1667, 1.0, 0.535], ["C", 0.3333, 0.3333, 0.535], ["C", 0.5, 0.6667, 0.535], ["C", 0.5, 0.1667, 0.535], ["C", 0.6667, 0.5, 0.535], ["C", 0.8333, 0.8333, 0.535], ["C", 0.6667, 1.0, 0.535], ["C", 0.8333, 0.3333, 0.535], ["C", 0.0, 0.6667, 0.535], ["C", 0.0, 0.1667, 0.535], ["Si", 0.1667, 0.5, 0.4933], ["Si", 0.3333, 0.8333, 0.4933], ["Si", 0.1667, 1.0, 0.4933], ["Si", 0.3333, 0.3333, 0.4933], ["Si", 0.5, 0.6667, 0.4933], ["Si", 0.5, 0.1667, 0.4933], ["Si", 0.6667, 0.5, 0.4933], ["Si", 0.8333, 0.8333, 0.4933], ["Si", 0.6667, 1.0, 0.4933], ["Si", 0.8333, 0.3333, 0.4933], ["Si", 0.0, 0.6667, 0.4933], ["Si", 0.0, 0.1667, 0.4933], ["C", 0.1667, 0.6667, 0.4794], ["C", 0.3333, 0.0, 0.4794], ["C", 0.1667, 0.1667, 0.4794], ["C", 0.3333, 0.5, 0.4794], ["C", 0.5, 0.8333, 0.4794], ["C", 0.5, 0.3333, 0.4794], ["C", 0.6667, 0.6667, 0.4794], ["C", 0.8333, 0.0, 0.4794], ["C", 0.6667, 0.1667, 0.4794], ["C", 0.8333, 0.5, 0.4794], ["C", 0.0, 0.8333, 0.4794], ["C", 0.0, 0.3333, 0.4794], ["Si", 0.1667, 0.6667, 0.4377], ["Si", 0.3333, 0.0, 0.4377], ["Si", 0.1667, 0.1667, 0.4377], ["Si", 0.3333, 0.5, 0.4377], ["Si", 0.5, 0.8333, 0.4377], ["Si", 0.5, 0.3333, 0.4377], ["Si", 0.6667, 0.6667, 0.4377], ["Si", 0.8333, 0.0, 0.4377], ["Si", 0.6667, 0.1667, 0.4377], ["Si", 0.8333, 0.5, 0.4377], ["Si", 0.0, 0.8333, 0.4377], ["Si", 0.0, 0.3333, 0.4377], ["C", 1.0, 0.5, 0.424], ["C", 0.1667, 0.8333, 0.424], ["C", 0.0, 0.0, 0.424], ["C", 0.1667, 0.3333, 0.424], ["C", 0.3333, 0.6667, 0.424], ["C", 0.3333, 0.1667, 0.424], ["C", 0.5, 0.5, 0.424], ["C", 0.6667, 0.8333, 0.424], ["C", 0.5, 1.0, 0.424], ["C", 0.6667, 0.3333, 0.424], ["C", 0.8333, 0.6667, 0.424], ["C", 0.8333, 0.1667, 0.424], ["Si", 1.0, 0.5, 0.3822], ["Si", 0.1667, 0.8333, 0.3822], ["Si", 0.0, 0.0, 0.3822], ["Si", 0.1667, 0.3333, 0.3822], ["Si", 0.3333, 0.6667, 0.3822], ["Si", 0.3333, 0.1667, 0.3822], ["Si", 0.5, 0.5, 0.3822], ["Si", 0.6667, 0.8333, 0.3822], ["Si", 0.5, 1.0, 0.3822], ["Si", 0.6667, 0.3333, 0.3822], ["Si", 0.8333, 0.6667, 0.3822], ["Si", 0.8333, 0.1667, 0.3822], ["C", 0.1667, 0.6667, 0.3683], ["C", 0.3333, 0.0, 0.3683], ["C", 0.1667, 0.1667, 0.3683], ["C", 0.3333, 0.5, 0.3683], ["C", 0.5, 0.8333, 0.3683], ["C", 0.5, 0.3333, 0.3683], ["C", 0.6667, 0.6667, 0.3683], ["C", 0.8333, 0.0, 0.3683], ["C", 0.6667, 0.1667, 0.3683], ["C", 0.8333, 0.5, 0.3683], ["C", 0.0, 0.8333, 0.3683], ["C", 0.0, 0.3333, 0.3683], ["H", 0.1667, 0.6667, 0.3447], ["H", 0.3333, 0.0, 0.3447], ["H", 0.1667, 0.1667, 0.3447], ["H", 0.3333, 0.5, 0.3447], ["H", 0.5, 0.8333, 0.3447], ["H", 0.5, 0.3333, 0.3447], ["H", 0.6667, 0.6667, 0.3447], ["H", 0.8333, 0.0, 0.3447], ["H", 0.6667, 0.1667, 0.3447], ["H", 0.8333, 0.5, 0.3447], ["H", 0.0, 0.8333, 0.3447], ["H", 0.0, 0.3333, 0.3447], ["Si", 0.9903, 0.4968, 0.0009], ["Si", 0.1606, 0.8288, 0.999], ["Si", 0.9983, 0.0002, 0.9997], ["Si", 0.1678, 0.3347, 0.9988], ["Si", 0.3329, 0.6653, 0.9991], ["Si", 0.3289, 0.1633, 0.9985], ["Si", 0.4997, 0.4992, 1.0], ["Si", 0.6628, 0.8298, 0.0001], ["Si", 0.5017, 0.0017, 0.9993], ["Si", 0.6648, 0.3318, 0.0039], ["Si", 0.8296, 0.6606, 0.0007], ["Si", 0.8328, 0.167, 0.9985], ["C", 0.1628, 0.663, 0.0126], ["C", 0.33, 0.9971, 0.0125], ["C", 0.1656, 0.1666, 0.0132], ["C", 0.3335, 0.5, 0.0135], ["C", 0.4979, 0.8328, 0.0137], ["C", 0.4953, 0.3296, 0.0138], ["C", 0.666, 0.665, 0.0139], ["C", 0.8307, 0.9991, 0.0131], ["C", 0.667, 0.1657, 0.0141], ["C", 0.8303, 0.4988, 0.0164], ["C", 0.9963, 0.831, 0.0131], ["C", 0.999, 0.3336, 0.0129], ["Si", 0.1661, 0.6658, 0.055], ["Si", 0.3324, 0.9994, 0.0547], ["Si", 0.1668, 0.1668, 0.055], ["Si", 0.3334, 0.5001, 0.0551], ["Si", 0.4995, 0.8332, 0.0552], ["Si", 0.4981, 0.3322, 0.0556], ["Si", 0.6667, 0.6665, 0.0555], ["Si", 0.8327, 0.0, 0.055], ["Si", 0.6669, 0.1658, 0.0556], ["Si", 0.8333, 0.5002, 0.0568], ["Si", 0.9992, 0.8329, 0.0551], ["Si", 0.9999, 0.3333, 0.055], ["C", 0.1667, 0.5, 0.0693], ["C", 0.3333, 0.8333, 0.0693], ["C", 0.1667, 1.0, 0.0693], ["C", 0.3333, 0.3333, 0.0693], ["C", 0.5, 0.6667, 0.0693], ["C", 0.5, 0.1667, 0.0693], ["C", 0.6667, 0.5, 0.0693], ["C", 0.8333, 0.8333, 0.0693], ["C", 0.6667, 1.0, 0.0693], ["C", 0.8333, 0.3333, 0.0693], ["C", 0.0, 0.6667, 0.0693], ["C", 0.0, 0.1667, 0.0693], ["Si", 0.1667, 0.5, 0.111], ["Si", 0.3333, 0.8333, 0.111], ["Si", 0.1667, 1.0, 0.111], ["Si", 0.3333, 0.3333, 0.111], ["Si", 0.5, 0.6667, 0.111], ["Si", 0.5, 0.1667, 0.111], ["Si", 0.6667, 0.5, 0.111], ["Si", 0.8333, 0.8333, 0.111], ["Si", 0.6667, 1.0, 0.111], ["Si", 0.8333, 0.3333, 0.111], ["Si", 0.0, 0.6667, 0.111], ["Si", 0.0, 0.1667, 0.111], ["C", 0.1667, 0.6667, 0.125], ["C", 0.3333, 0.0, 0.125], ["C", 0.1667, 0.1667, 0.125], ["C", 0.3333, 0.5, 0.125], ["C", 0.5, 0.8333, 0.125], ["C", 0.5, 0.3333, 0.125], ["C", 0.6667, 0.6667, 0.125], ["C", 0.8333, 0.0, 0.125], ["C", 0.6667, 0.1667, 0.125], ["C", 0.8333, 0.5, 0.125], ["C", 0.0, 0.8333, 0.125], ["C", 0.0, 0.3333, 0.125], ["Si", 0.1667, 0.6667, 0.1666], ["Si", 0.3333, 0.0, 0.1666], ["Si", 0.1667, 0.1667, 0.1666], ["Si", 0.3333, 0.5, 0.1666], ["Si", 0.5, 0.8333, 0.1666], ["Si", 0.5, 0.3333, 0.1666], ["Si", 0.6667, 0.6667, 0.1666], ["Si", 0.8333, 0.0, 0.1666], ["Si", 0.6667, 0.1667, 0.1666], ["Si", 0.8333, 0.5, 0.1666], ["Si", 0.0, 0.8333, 0.1666], ["Si", 0.0, 0.3333, 0.1666], ["C", 1.0, 0.5, 0.1803], ["C", 0.1667, 0.8333, 0.1803], ["C", 0.0, 0.0, 0.1803], ["C", 0.1667, 0.3333, 0.1803], ["C", 0.3333, 0.6667, 0.1803], ["C", 0.3333, 0.1667, 0.1803], ["C", 0.5, 0.5, 0.1803], ["C", 0.6667, 0.8333, 0.1803], ["C", 0.5, 1.0, 0.1803], ["C", 0.6667, 0.3333, 0.1803], ["C", 0.8333, 0.6667, 0.1803], ["C", 0.8333, 0.1667, 0.1803], ["Si", 1.0, 0.5, 0.2221], ["Si", 0.1667, 0.8333, 0.2221], ["Si", 0.0, 0.0, 0.2221], ["Si", 0.1667, 0.3333, 0.2221], ["Si", 0.3333, 0.6667, 0.2221], ["Si", 0.3333, 0.1667, 0.2221], ["Si", 0.5, 0.5, 0.2221], ["Si", 0.6667, 0.8333, 0.2221], ["Si", 0.5, 1.0, 0.2221], ["Si", 0.6667, 0.3333, 0.2221], ["Si", 0.8333, 0.6667, 0.2221], ["Si", 0.8333, 0.1667, 0.2221], ["C", 0.1667, 0.6667, 0.236], ["C", 0.3333, 0.0, 0.236], ["C", 0.1667, 0.1667, 0.236], ["C", 0.3333, 0.5, 0.236], ["C", 0.5, 0.8333, 0.236], ["C", 0.5, 0.3333, 0.236], ["C", 0.6667, 0.6667, 0.236], ["C", 0.8333, 0.0, 0.236], ["C", 0.6667, 0.1667, 0.236], ["C", 0.8333, 0.5, 0.236], ["C", 0.0, 0.8333, 0.236], ["C", 0.0, 0.3333, 0.236], ["H", 0.1667, 0.6667, 0.2596], ["H", 0.3333, 0.0, 0.2596], ["H", 0.1667, 0.1667, 0.2596], ["H", 0.3333, 0.5, 0.2596], ["H", 0.5, 0.8333, 0.2596], ["H", 0.5, 0.3333, 0.2596], ["H", 0.6667, 0.6667, 0.2596], ["H", 0.8333, 0.0, 0.2596], ["H", 0.6667, 0.1667, 0.2596], ["H", 0.8333, 0.5, 0.2596], ["H", 0.0, 0.8333, 0.2596], ["H", 0.0, 0.3333, 0.2596], ["O", 0.4032, 0.4257, 0.7853], ["O", 0.9758, 0.2865, 0.7883], ["Y", 0.2781, 0.5047, 0.677], ["O", 0.0764, 0.5625, 0.9055], ["Y", 0.0424, 0.9782, 0.7372], ["O", 0.0025, 0.1733, 0.9123], ["Y", 0.9906, 0.7051, 0.924], ["O", 0.1801, 0.2048, 0.7531], ["O", 0.463, 0.1206, 0.8198], ["O", 0.6456, 0.0604, 0.8075], ["O", 0.2083, 0.2094, 0.8224], ["Y", 0.5528, 0.0914, 0.7275], ["O", 0.6853, 0.4584, 0.6921], ["O", 0.8707, 0.6463, 0.8764], ["Y", 0.2347, 0.6439, 0.8702], ["Y", 0.8149, 0.986, 0.802], ["O", 0.8533, 0.6753, 0.6422], ["Y", 0.3767, 0.3714, 0.864], ["O", 0.5023, 0.4889, 0.6413], ["Y", 0.1576, 0.128, 0.6705], ["O", 0.6458, 0.5958, 0.7483], ["O", 0.3945, 0.7479, 0.9023], ["Y", 0.769, 0.4828, 0.7393], ["O", 0.1909, 0.4592, 0.7279], ["O", 0.6978, 0.4174, 0.7862], ["O", 0.3269, 0.1569, 0.6379], ["Y", 0.6705, 0.645, 0.6728], ["O", 0.9691, 0.5664, 0.7068], ["O", 0.1707, 0.3418, 0.9631], ["Y", 0.8203, 0.9814, 0.9344], ["O", 0.7097, 0.2601, 0.8389], ["B", 0.1127, 0.1306, 0.845], ["Y", 0.3392, 0.1797, 0.7832], ["Y", 0.8473, 0.8475, 0.869], ["O", 0.8567, 0.998, 0.7554], ["O", 0.4234, 0.4462, 0.9078], ["Y", 0.9878, 0.2479, 0.7399], ["O", 0.4802, 0.2479, 0.7424], ["Y", 0.7019, 0.4041, 0.8727], ["Y", 0.8707, 0.4052, 0.8034], ["O", 0.4857, 0.6217, 0.7019], ["Y", 0.0247, 0.3602, 0.9344], ["O", 0.2311, 0.6347, 0.788], ["O", 0.5898, 0.4795, 0.8455], ["B", 0.8023, 0.4761, 0.9547], ["O", 0.1495, 0.8161, 0.9627], ["O", 0.3048, 0.8261, 0.8368], ["Y", 0.8362, 0.3736, 0.675], ["Y", 0.0578, 0.7388, 0.6735], ["Y", 0.64, 0.7986, 0.7353], ["O", 0.9671, 0.0643, 0.8427], ["O", 0.1661, 0.9462, 0.7749], ["Y", 0.8116, 0.0028, 0.674], ["O", 0.5085, 0.5003, 0.9641], ["O", 0.1681, 0.3289, 0.642], ["O", 0.7905, 0.2695, 0.7229], ["Y", 0.5029, 0.658, 0.9297], ["O", 0.9764, 0.5984, 0.7691], ["O", 0.4845, 0.2344, 0.888], ["Y", 0.179, 0.6525, 0.7379], ["O", 0.5993, 0.7849, 0.7857], ["O", 0.9812, 0.9961, 0.6405], ["O", 0.9996, 0.0028, 0.9639], ["O", 0.6799, 0.3526, 0.9677], ["Y", 0.1097, 0.7626, 0.8027], ["O", 0.8418, 0.1733, 0.9623], ["Y", 0.3437, 0.8549, 0.9372], ["O", 0.8218, 0.1736, 0.6428], ["O", 0.5101, 0.0115, 0.9636], ["O", 0.8103, 0.8244, 0.7019], ["Y", 0.4943, 0.2867, 0.6701], ["B", 0.6038, 0.148, 0.8222], ["O", 0.6564, 0.8305, 0.6421], ["O", 0.8017, 0.7884, 0.8208], ["O", 0.6576, 0.8198, 0.9641], ["Y", 0.5093, 0.334, 0.9354], ["O", 0.9597, 0.8878, 0.912], ["Y", 0.4342, 0.8706, 0.6685], ["O", 0.2187, 0.8508, 0.6391], ["Y", 0.4036, 0.4179, 0.7348], ["O", 0.6732, 0.3301, 0.6393], ["O", 0.7737, 0.4642, 0.9232], ["O", 0.3394, 0.6721, 0.9628], ["Y", 0.6338, 0.5842, 0.7993], ["O", 0.8262, 0.6239, 0.9643], ["O", 0.4844, 0.0884, 0.6834], ["O", 0.6853, 0.8204, 0.9005], ["Y", 0.3137, 0.0113, 0.8636], ["O", 0.0056, 0.5131, 0.6428], ["O", 0.2297, 0.9169, 0.9051], ["Y", 0.4413, 0.8419, 0.7959], ["O", 0.0614, 0.8276, 0.8483], ["O", 0.977, 0.5772, 0.8382], ["B", 0.971, 0.6846, 0.8547], ["O", 0.2542, 0.7166, 0.692], ["O", 0.3301, 0.3251, 0.691], ["Y", 0.2094, 0.4171, 0.8011], ["O", 0.1299, 0.9415, 0.6974], ["O", 0.4187, 0.8777, 0.7503], ["O", 0.946, 0.485, 0.9639], ["O", 0.2668, 0.4859, 0.8466], ["O", 0.3298, 0.1666, 0.9615], ["O", 0.348, 0.666, 0.6401], ["Y", 0.1465, 0.0872, 0.9247], ["O", 0.1863, 0.1286, 0.8706], ["O", 0.0015, 0.1397, 0.7003], ["O", 0.6195, 0.9452, 0.7009]]}, "definitions": "The barrier for holes is the channel's valence edge less the insulator's, and that for electrons is the insulator's conduction edge less the channel's. By our own rule, the glass's valence edge passes over one filled level for every 20 anions, which in oxides usually puts it 0.2 to 0.7 eV under the highest, and with nitrogen can put it further. Its conduction edge passes over up to as many empty levels that are spread over fewer than ten atoms.", "run_times": ["r²SCAN and HSE06 on the channel's crystal (8 atoms): 8 s on 16 vCPUs (Intel Xeon).", "melt, quench and vibrations of the glass with PET-MAD, 6 runs (100 atoms): 1,810 to 1,949 s each on 4 vCPUs (AMD EPYC).", "r²SCAN relaxation of the glass in the DFT code, 6 runs (100 atoms): 137 to 576 s each on 16 vCPUs (Intel Xeon).", "levels of the glass in the DFT code, once with HSE06 and twice with dielectric-dependent PBE0, 6 runs (100 atoms): 255 to 721 s each on 16 vCPUs (Intel Xeon).", "melt and quench of the insulator on the channel with PET-MAD, 10 runs (275 atoms): 1,012 to 1,411 s each on 16 vCPUs (AMD EPYC, Intel Xeon).", "r²SCAN relaxation of the stack in the DFT code, 10 runs (371 atoms): 254 to 728 s each on 16 vCPUs (Intel Xeon)."]}